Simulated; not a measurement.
{"material": "amorphous SiO₂/largely crystalline HfO₂ with an oxide layer of 75% Pr and 25% P", "family": "dipole layers between amorphous silica and largely crystalline hafnia", "design": {"dopant": "Pr", "codopant": "P", "share": 25}, "added_cations_1e14_per_cm2": {"P": 1.81, "Pr": 5.44}, "method": "Learned potentials made this structure. NEP89 quenched the two films, and PET-MAD relaxed them, and then, with every mass set to 25 u, melted the middle of the stack at 5000 K, held it at 3200 K for 4.5 ps, cooled it to 1400 K in 9 ps and then to 100 K, and relaxed it. r²SCAN in our DFT code at 500 eV (PAW, Γ point, dipole correction) then relaxed it for up to 12 steps, towards 0.12 eV/Å. Atoms tagged 0 stayed where the potentials put them, and those tagged 2 moved as one body. The undoped stacks' and crystalline oxides' values were calculated beforehand in our DFT code, with the same PAW files. A threshold shift is the vacuum step of a blank, which is the same stack with a layer of HfO₂, less this stack's. The learned potential is poor for open 4f shells, so it melted La in place of Pr, and only the DFT relaxation tells the two apart. There Pr is trivalent, with its 4f electrons held in the core, so their levels are left out of the gap. In trials with P alone, no chain of bonds joined the silica to the hafnia in 3 of 16 cells. The shift of such a cell is that of two separate faces with the oxide between them, and not of a bonded gate stack.", "check_against_measurements": "This method missed its check: for six elements, differences between mean shifts were 0.32 V off, where 0.25 was allowed and predicting no change gives 0.44. That supports a large change's direction, and not its size. The other quantities are unchecked. No measured shift was compared for P. No measured shift was compared for Pr.", "limits": "There is no silicon channel, gate metal or fixed charge, and the layer was put at the interface by hand. The potentials have no explicit long-range electrostatics. PET-MAD's energies favour large dipoles more than r²SCAN's do, so it probably exaggerates differences between layers. The slab's free faces can set its gap. The melt's height is fixed by an assumed volume for each oxide, which the added thickness mostly repeats.", "note": "This is one small glass. Its step scatters from glass to glass by 0.6 to 1.2 V, depending on the layer, so only the mean of many is a prediction. A state's shares are as our DFT code divides it among the atoms, and another division would give other shares.", "caution": "Some of these results are doubtful; see the notes after them.", "zero_of_the_shifts": "The blank only adds HfO₂ to HfO₂, which should shift nothing, yet its vacuum step lies 0.26 ± 0.05 V from that of the stack with no layer, for an unknown cause. So the zero of these shifts is unsure by about that much, and those from the blank were mostly more negative than the measured ones.", "threshold_shift_of_all_cells_V": {"mean": -0.484, "standard_error": 0.085, "cells": 127, "mean_from_the_stack_with_no_layer": -0.223}, "r2SCAN": {"vacuum_step_hafnia_less_silica_eV": -2.041, "slab_gap_eV": 3.763, "highest_filled_state_shares": {"O": 0.93, "Si": 0.01, "Hf": 0.06, "P": 0.0, "Pr": 0.01}, "lowest_empty_state_shares": {"O": 0.39, "Si": 0.0, "Hf": 0.61, "P": 0.0, "Pr": 0.0}, "threshold_shift_V": 0.482, "largest_force_left_eV_per_angstrom": 0.163, "dopants": {"P": {"effective_coordination_number": 3.94, "oxygen_bond_angstrom": 1.538, "share_of_its_oxygens_on_Si": 0.12, "share_of_its_oxygens_on_Hf": 0.5}, "Pr": {"effective_coordination_number": 5.11, "oxygen_bond_angstrom": 2.398, "share_of_its_oxygens_on_Si": 0.35, "share_of_its_oxygens_on_Hf": 0.43}}, "Si_O_Si_bridges": 44, "oxygens_on_one_Si": 8, "O_O_bonds": 0}, "structure_from_the_learned_potentials": {"cell_angstrom": [10.5, 10.5, 30.0], "elements": "O O Si O O O O Si Si O O Si O O O Si O O Si Si Si O O Si O O O Si O O Si Si O O O O O Si Si O O O Si Si O O Si O O Si O O O O O O O O O Si O Si Si O O O O Si Si O O Si O Hf O Hf O Hf Hf O O Hf Hf O O O O Hf O O O O O O O Hf O Hf O Hf O Hf O O Hf O O Hf O O O Hf O Hf O O O O O Hf O O O Hf O O O O Hf Hf O Hf Hf Hf O O O Hf O O O O O Hf P Pr O Pr Pr O O O O Pr Pr O O O O O O O O Pr P O", "tags": "0111010001010011100100100000110011000100101011101110101000011010111101111122111211212222112221121111121221112222222211111211121212211212222112221111111111111111111111", "positions_angstrom": [[2.293, 9.936, 7.385], [7.88, 0.423, 10.067], [5.405, 7.173, 12.061], [0.86, 4.919, 12.066], [10.026, 10.475, 7.59], [8.492, 6.24, 14.596], [7.614, 9.796, 6.281], [3.198, 8.731, 6.79], [0.568, 2.601, 8.858], [5.398, 3.579, 12.783], [9.346, 1.275, 5.493], [6.358, 9.478, 13.562], [1.461, 1.271, 8.865], [9.196, 4.045, 5.624], [7.845, 4.604, 12.606], [5.227, 5.536, 9.543], [6.975, 6.933, 12.31], [6.15, 9.936, 8.437], [1.002, 10.329, 8.284], [8.189, 6.132, 13.038], [3.392, 6.002, 7.666], [3.493, 7.612, 7.943], [3.298, 4.243, 14.318], [0.441, 7.893, 5.99], [5.853, 1.203, 6.475], [0.282, 7.858, 7.632], [1.754, 5.787, 7.733], [6.083, 5.442, 6.932], [4.9, 6.809, 10.544], [5.249, 0.43, 10.815], [0.398, 6.431, 8.442], [9.341, 2.633, 6.414], [9.5, 6.682, 12.276], [1.871, 2.474, 12.368], [2.081, 8.043, 5.718], [0.166, 2.857, 7.316], [4.703, 9.292, 6.308], [1.821, 3.759, 11.407], [6.062, 10.117, 6.82], [10.09, 9.16, 5.409], [4.572, 6.178, 13.065], [6.029, 2.026, 8.936], [4.096, 4.612, 12.977], [9.2, 10.286, 6.185], [1.159, 9.371, 9.636], [1.414, 3.634, 9.812], [9.422, 10.181, 12.836], [9.614, 5.577, 7.846], [9.401, 1.202, 12.211], [6.697, 3.831, 11.79], [9.709, 2.349, 9.788], [6.267, 6.156, 8.375], [3.324, 4.427, 11.541], [4.55, 5.86, 6.465], [10.382, 10.0, 14.113], [10.116, 6.56, 5.478], [7.469, 5.895, 6.159], [5.995, 3.833, 6.936], [8.076, 2.392, 7.393], [6.296, 0.549, 9.63], [5.258, 8.732, 12.531], [9.087, 5.544, 6.27], [8.677, 1.626, 10.812], [3.85, 4.76, 8.636], [1.44, 7.613, 11.897], [2.197, 9.948, 12.151], [6.077, 4.535, 10.465], [1.132, 9.152, 11.237], [6.465, 2.39, 7.418], [7.413, 2.512, 11.307], [0.284, 6.456, 9.997], [0.398, 6.387, 11.598], [6.372, 4.618, 20.894], [7.898, 0.718, 20.497], [4.567, 0.498, 22.582], [8.059, 1.76, 24.161], [4.596, 9.589, 18.998], [1.073, 6.038, 20.495], [2.737, 3.259, 19.056], [6.305, 2.911, 24.59], [8.233, 7.383, 18.771], [6.446, 8.618, 19.092], [9.806, 4.346, 23.058], [8.488, 2.258, 19.393], [4.567, 5.748, 22.576], [9.812, 0.47, 24.535], [1.056, 0.503, 22.577], [4.561, 7.008, 24.158], [1.175, 4.844, 18.881], [6.209, 7.082, 20.354], [9.815, 8.161, 24.588], [8.063, 8.476, 22.774], [4.564, 8.475, 22.769], [6.304, 9.837, 20.898], [3.728, 1.489, 18.633], [4.56, 1.76, 24.161], [6.121, 1.824, 20.331], [4.52, 5.793, 20.371], [6.129, 2.268, 17.351], [6.506, 3.282, 18.944], [4.178, 8.351, 15.526], [1.057, 1.761, 24.159], [9.811, 10.153, 20.9], [1.056, 3.228, 22.768], [1.059, 7.011, 24.154], [2.732, 9.833, 20.826], [9.754, 7.207, 20.809], [9.897, 3.686, 18.764], [6.316, 0.47, 24.532], [4.559, 3.222, 22.766], [2.809, 5.718, 24.52], [9.812, 9.598, 23.061], [8.055, 5.754, 22.577], [2.808, 4.341, 23.055], [8.057, 3.227, 22.77], [1.051, 5.751, 22.574], [2.648, 3.465, 16.999], [2.798, 4.597, 20.861], [5.651, 6.429, 16.164], [9.75, 8.627, 19.363], [2.865, 7.135, 20.774], [2.81, 8.158, 24.586], [0.817, 2.311, 19.337], [4.446, 0.654, 20.379], [9.798, 4.641, 20.779], [6.31, 5.718, 24.534], [8.038, 9.894, 19.013], [6.31, 8.16, 24.591], [2.868, 8.388, 19.178], [6.315, 9.594, 23.063], [8.067, 0.503, 22.579], [1.249, 0.819, 20.579], [8.039, 5.951, 20.408], [6.308, 4.345, 23.06], [2.882, 1.93, 20.885], [9.807, 2.912, 24.588], [2.81, 0.469, 24.528], [8.061, 7.008, 24.162], [2.808, 2.91, 24.586], [4.032, 6.902, 18.569], [1.43, 6.799, 15.577], [1.062, 8.478, 22.764], [9.806, 5.72, 24.53], [2.813, 9.594, 23.061], [5.606, 7.906, 15.878], [3.899, 1.041, 12.457], [2.239, 9.355, 17.098], [1.926, 8.945, 14.46], [4.675, 0.694, 16.548], [10.204, 8.992, 17.196], [2.937, 0.872, 14.844], [1.002, 7.529, 19.008], [8.01, 4.723, 18.763], [3.332, 5.666, 16.373], [9.795, 6.352, 16.36], [0.895, 10.126, 18.939], [6.113, 8.786, 17.061], [4.622, 4.258, 18.971], [0.676, 0.826, 16.676], [6.576, 8.321, 14.733], [10.065, 9.335, 11.604], [5.599, 0.262, 14.138], [10.03, 4.099, 16.853], [1.493, 2.552, 15.094], [0.858, 10.015, 17.356], [7.857, 9.73, 13.031]]}, "structure_after_r2SCAN": {"cell_angstrom": [10.5, 10.5, 30.0], "elements": "O O Si O O O O Si Si O O Si O O O Si O O Si Si Si O O Si O O O Si O O Si Si O O O O O Si Si O O O Si Si O O Si O O Si O O O O O O O O O Si O Si Si O O O O Si Si O O Si O Hf O Hf O Hf Hf O O Hf Hf O O O O Hf O O O O O O O Hf O Hf O Hf O Hf O O Hf O O Hf O O O Hf O Hf O O O O O Hf O O O Hf O O O O Hf Hf O Hf Hf Hf O O O Hf O O O O O Hf P Pr O Pr Pr O O O O Pr Pr O O O O O O O O Pr P O", "tags": "0111010001010011100100100000110011000100101011101110101000011010111101111122111211212222112221121111121221112222222211111211121212211212222112221111111111111111111111", "positions_angstrom": [[2.293, 9.936, 7.385], [7.841, 0.474, 10.082], [5.242, 7.182, 11.918], [0.815, 4.964, 12.079], [10.026, 10.475, 7.59], [8.283, 6.688, 14.394], [7.614, 9.796, 6.281], [3.198, 8.731, 6.79], [0.568, 2.601, 8.858], [5.229, 3.404, 12.656], [9.346, 1.275, 5.493], [6.01, 9.542, 13.363], [1.461, 1.271, 8.865], [9.196, 4.045, 5.624], [7.477, 4.724, 12.792], [5.189, 5.522, 9.505], [6.834, 7.084, 12.056], [6.15, 9.936, 8.437], [1.002, 10.329, 8.284], [7.954, 6.278, 12.916], [3.392, 6.002, 7.666], [3.493, 7.612, 7.943], [3.134, 4.197, 14.121], [0.441, 7.893, 5.99], [5.853, 1.203, 6.475], [0.282, 7.858, 7.632], [1.754, 5.787, 7.733], [6.083, 5.442, 6.932], [4.71, 6.787, 10.434], [5.214, 0.459, 10.81], [0.398, 6.431, 8.442], [9.341, 2.633, 6.414], [9.268, 6.522, 12.007], [1.668, 2.524, 12.196], [2.081, 8.043, 5.718], [0.166, 2.857, 7.316], [4.703, 9.292, 6.308], [1.728, 3.843, 11.3], [6.062, 10.117, 6.82], [10.09, 9.16, 5.409], [4.581, 6.076, 12.955], [6.029, 2.026, 8.936], [4.027, 4.546, 12.84], [9.2, 10.286, 6.185], [1.068, 9.349, 9.602], [1.357, 3.731, 9.718], [9.11, 10.087, 12.724], [9.614, 5.577, 7.846], [9.315, 1.155, 12.241], [6.589, 3.832, 11.798], [9.746, 2.324, 9.819], [6.267, 6.156, 8.375], [3.248, 4.419, 11.41], [4.55, 5.86, 6.465], [9.972, 9.713, 14.006], [10.116, 6.56, 5.478], [7.469, 5.895, 6.159], [5.995, 3.833, 6.936], [8.076, 2.392, 7.393], [6.265, 0.554, 9.63], [4.946, 8.72, 12.361], [9.087, 5.544, 6.27], [8.669, 1.65, 10.818], [3.85, 4.76, 8.636], [1.186, 7.698, 11.969], [1.874, 10.058, 12.058], [6.01, 4.553, 10.472], [0.858, 9.18, 11.179], [6.465, 2.39, 7.418], [7.521, 2.668, 11.297], [0.379, 6.469, 9.988], [0.269, 6.395, 11.579], [5.21, 5.048, 20.367], [6.745, 1.146, 19.945], [3.421, 0.966, 22.04], [6.913, 2.228, 23.619], [3.473, 10.185, 18.383], [-0.079, 6.516, 19.956], [1.636, 3.721, 18.528], [5.159, 3.379, 24.048], [7.021, 7.87, 18.389], [5.195, 8.959, 18.686], [8.659, 4.814, 22.517], [7.347, 2.68, 18.872], [3.42, 6.216, 22.035], [8.666, 0.938, 23.993], [-0.09, 0.971, 22.036], [3.415, 7.476, 23.616], [-0.041, 5.35, 18.336], [5.126, 7.529, 20.086], [8.669, 8.629, 24.046], [6.916, 8.944, 22.233], [3.418, 8.943, 22.228], [5.118, 10.282, 20.38], [2.812, 2.11, 18.102], [3.414, 2.228, 23.619], [5.014, 2.283, 19.799], [3.426, 6.304, 19.873], [5.142, 3.026, 16.771], [5.422, 3.816, 18.49], [3.714, 8.091, 15.009], [-0.089, 2.229, 23.618], [8.688, 10.608, 20.316], [-0.09, 3.695, 22.227], [-0.088, 7.479, 23.613], [1.614, 10.272, 20.262], [8.668, 7.699, 20.257], [8.755, 4.076, 18.237], [5.17, 0.938, 23.991], [3.413, 3.69, 22.224], [1.662, 6.186, 23.978], [8.666, 10.066, 22.52], [6.909, 6.222, 22.036], [1.662, 4.809, 22.514], [6.91, 3.694, 22.229], [-0.096, 6.219, 22.033], [1.583, 3.959, 16.52], [1.678, 5.053, 20.307], [5.342, 6.728, 16.263], [8.566, 9.112, 18.769], [1.728, 7.582, 20.169], [1.663, 8.626, 24.044], [-0.27, 2.756, 18.791], [3.328, 1.16, 19.834], [8.686, 5.106, 20.326], [5.164, 6.186, 23.992], [6.818, 10.344, 18.48], [5.163, 8.628, 24.05], [1.771, 8.898, 18.628], [5.169, 10.061, 22.522], [6.921, 0.971, 22.038], [0.103, 1.242, 20.005], [6.95, 6.431, 19.919], [5.162, 4.813, 22.519], [1.731, 2.357, 20.323], [8.661, 3.38, 24.046], [1.663, 0.937, 23.987], [6.915, 7.476, 23.62], [1.662, 3.378, 24.044], [3.314, 7.633, 18.198], [1.178, 6.837, 15.255], [-0.085, 8.946, 22.222], [8.66, 6.187, 23.988], [1.666, 10.062, 22.519], [5.121, 8.07, 15.626], [3.629, 1.056, 12.284], [1.135, 9.576, 16.558], [1.621, 8.944, 14.234], [4.169, 1.064, 16.209], [9.064, 9.454, 16.677], [2.524, 1.031, 14.623], [-0.119, 7.977, 18.427], [6.936, 5.184, 18.322], [3.091, 5.725, 15.957], [9.627, 6.592, 16.153], [-0.118, 10.578, 18.321], [5.188, 9.264, 16.62], [3.504, 4.88, 18.36], [-0.23, 1.183, 16.028], [6.196, 8.422, 14.574], [9.766, 9.311, 11.434], [5.191, 0.302, 13.939], [8.987, 4.37, 16.386], [1.01, 2.718, 14.601], [-0.199, 10.373, 16.731], [7.502, 9.817, 12.837]]}, "notes_on_the_results": {"known_limit": "Where our DFT code holds a lanthanide's 4f shell in the core, it uses pslibrary's PAW files with an added f projector. That projector was set by agreement with VASP, so a repeat in VASP isn't wholly independent. "}, "run_times": ["melt and quench of 2 cells with the learned potential PET-MAD, 64 runs (166 atoms): 2,110 to 5,185 s each on 4 vCPUs (AMD EPYC, Intel Xeon).", "r²SCAN relaxation in our DFT code, 127 runs (166 atoms): 153 to 1,042 s each on 16 vCPUs (AMD EPYC, Intel Xeon).", "HSE06 single point in our DFT code, 4 runs (166 atoms): 473 to 722 s each on 16 vCPUs (AMD EPYC)."]}